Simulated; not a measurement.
{"formula": "CdSn2O2IBr", "space_group": "Cm", "property": "band gap", "method": {"name": "HSE06, without phonons or spin–orbit coupling, but for the values that name the coupling", "program": "dft", "known_error": "In our tests on 31 oxides and halides of Zn, Cd, Ga, In, Ge, Sn or Sb, HSE06's gap was nearly always narrower than the measured one, by 0.55 eV on average."}, "notes": ["HSE06's band edges were sought on its k-mesh, at points where the ground state's bands lie at or near their edges, and where its own levels pointed to a narrower gap. So a place that symmetry doesn't fix is usually taken from those bands, and is only rough.", "The change that spin–orbit coupling makes to the gap is from HSE06 made self-consistent with it.", "Coordinates of k are in the reciprocal axes of the conventional cell."], "values": {"band_gap_eV": 2.4, "gap_type": "indirect", "valence_top_at": "near k = (0.99, 0.11, −0.13)", "conduction_bottom_at": "zone-boundary point k = (1, 0, −0.5)", "least_direct_gap_eV": 2.56, "least_direct_gap_at": "near k = (1, 0, −0.42)", "band_gap_with_spin_orbit_eV": 2.26, "least_direct_gap_with_spin_orbit_eV": 2.44}, "structure": {"cell": {"a": 12.599, "b": 3.817, "c": 8.434, "beta": 125.04}, "sites": [["Cd", "2a", 0, 0, 0], ["Sn", "2a", 0.1845, 0, 0.7869], ["Sn", "2a", 0.812, 0, 0.2015], ["O", "2a", 0.1997, 0, 0.0554], ["O", "2a", 0.7979, 0, 0.9372], ["I", "2a", 0.4139, 0, 0.6799], ["Br", "2a", 0.5726, 0, 0.2821]], "relaxed_in": "r²SCAN+rVV10", "starting_structure": "a calculated one from the Open Quantum Materials Database"}, "ground_state": {"method": "r²SCAN+rVV10", "program": "dft", "energy_above_hull_meV_per_atom": 81, "band_gap_eV": 1.95, "band_gap_with_spin_orbit_eV": 1.83, "magnetic_order": "none"}, "run_times": {"this_property": ["HSE06 single point with band energies, 2 runs (7 atoms): 19 s (24 k-points, bands at 3 k-points) and 48 s (72 k-points, bands at 5 k-points) on 16 vCPUs (Intel Xeon).", "HSE06+SOC single point with band energies (7 atoms, 24 k-points, bands at 3 k-points): 2.8 min on 16 vCPUs (Intel Xeon).", "Together these used 63 vCPU-minutes."]}}